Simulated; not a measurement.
{"formula": "CrHf3Te8", "space_group": "R-3m", "property": "relaxed structure and formation energy", "method": {"name": "r²SCAN+rVV10", "program": "dft", "known_error": "On layered crystals in our tests, it missed measured formation enthalpies by 0.08 eV per atom and volumes by 1.9% on average. Its competing phases and elements may have used any of our builds. Put on one zero, their energies agreed within 0.13 meV per atom in nine of ten, but about one magnetic run in fifty ended in another state."}, "notes": ["A learned potential took the relaxation's first steps, and DFT finished it. No distortion of lower symmetry was looked for, except any that an order of spins or orbitals brings, so the crystal may be unstable against one.", "The values with spin–orbit coupling rest on a further run, with no atom moved and the spins started along c. All the others leave it out.", "The hull is built from a list of measured and predicted phases of these elements, in the same method. Most of those were relaxed by a learned potential and then loosely by DFT, which in a few left the potential's cell as it was.", "In our tests the cohesive energies of 22 transition metals missed by 0.4 eV per atom on average, and a compound carries its elements' errors in proportion.", "The states at the Fermi level are averaged over about 0.1 eV.", "A label such as Te1 counts that element's sites, in the structure's order.", "Our list of phases has no other structure of this formula, so none was compared.", "r²SCAN+rVV10 can give a metal moments that are too large, or that the real one lacks, and can choose the wrong order."], "structure": {"cell": {"a": 7.819, "c": 20.729}, "sites": [["Cr", "3a", 0, 0, 0], ["Hf", "9e", 0.5, 0, 0], ["Te", "6c", 0, 0, 0.2476], ["Te", "18h", 0.1614, 0.8386, 0.0829]], "relaxed_in": "r²SCAN+rVV10", "before_relaxation": {"source": "a calculated one from the Alexandria database", "space_group": "C2/m", "cell": {"a": 13.499, "b": 7.791, "c": 8.869, "beta": 121.63}, "sites": [["Cr", "2a", 0, 0, 0], ["Hf", "2b", 0, 0.5, 0], ["Hf", "4e", 0.25, 0.25, 0], ["Te", "4i", 0.24, 0, 0.2312], ["Te", "4i", 0.2505, 0, 0.7594], ["Te", "8j", 0.0006, 0.2407, 0.7688]]}}, "values": {"formation_energy_eV_per_atom": -0.806, "energy_above_hull_meV_per_atom": 26, "cohesive_energy_eV_per_atom": 4.46, "band_gap_eV": 0.0, "states_at_fermi_level_per_eV_per_atom": 0.23, "unenhanced_sommerfeld_coefficient_mJ_per_K2_per_mol_of_atoms": 0.55, "density_g_per_cm3": 7.3, "volume_Å3_per_atom": 30.48, "magnetic_order": "antiferromagnetic", "kind_of_order_is_decided_in_this_method": true, "net_moment_μB_per_formula_unit": 0.0, "formation_energy_with_spin_orbit_eV_per_atom": -0.81, "band_gap_with_spin_orbit_eV": 0.0, "states_at_fermi_level_with_spin_orbit_per_eV_per_atom": 0.21, "dimensions_of_bonding": 2, "is_polar": false, "nearest_neighbours_Å": {"Cr–Te": 2.78, "Hf–Te": 2.87}, "neighbours": {"Cr": "6 Te at 2.78 Å [CrTe₆ octahedron, angles 86 to 94°]", "Hf": "6 Te at 2.87 Å [HfTe₆ octahedron, angles 86 to 94°]", "Te1": "3 Hf at 2.87 Å", "Te2": "1 Cr at 2.78 Å and 2 Hf at 2.87 Å"}, "shortest_distances_of_other_pairs_Å": {"Cr–Hf": 3.91, "Hf–Hf": 3.91}, "lowest_mixture_of_other_formulas": [{"formula": "HfTe2", "space_group": "P-3m1", "share_of_atoms": 0.717, "formation_energy_eV_per_atom": -0.981, "structure_is_from": "the Materials Project"}, {"formula": "Cr5Te8", "space_group": "C2/m", "share_of_atoms": 0.217, "formation_energy_eV_per_atom": -0.442, "structure_is_from": "the Materials Project"}, {"formula": "HfTe5", "space_group": "Cmcm", "share_of_atoms": 0.067, "formation_energy_eV_per_atom": -0.503, "structure_is_from": "the Materials Project"}], "energy_above_that_mixture_meV_per_atom": 26}, "notes_on_the_results": {"notes": ["The crystal's relaxation began in space group C2/m with 12 atoms in the primitive cell, and ended within 0.03 Å of the higher symmetry of space group R-3m.", "Through its 6 Te, Cr shares edges with 6 Hf. Through its 6 Te, Hf shares edges with 2 Cr and 4 Hf.", "The strongest bonds, judged by their lengths, form layers, and the shortest contact between those is Te–Te at 4.05 Å.", "The formation energy is relative to antiferromagnetic bcc Cr, hcp Hf and trigonal Te."]}, "run_times": {"relaxation_and_ground_state": ["The learned potential PET-OMat, first guess at the structure, which DFT may not use (12 atoms): 8 s on 4 vCPUs (AMD EPYC).", "r²SCAN+rVV10 single point (12 atoms, 3×3×3 k-mesh, spin-polarised): 23 s on 4 vCPUs (Intel Xeon).", "r²SCAN+rVV10 single point, 11 runs (spin-polarised, light settings): from 12 s (12 atoms, 128 k-points) to 58 s (24 atoms, 60 k-points) on 16 vCPUs, summing to 4.7 min.", "r²SCAN+rVV10 relaxation, 6 runs (spin-polarised): from 38 s (12 atoms, 5×5×5 k-mesh, 2 steps) to 2.0 min (24 atoms, 144 k-points, 3 steps) on 16 vCPUs, summing to 7.5 min.", "r²SCAN+rVV10 single point with band energies (24 atoms, 144 k-points, bands at 124 k-points, spin-polarised): 3.3 min on 16 vCPUs (Intel Xeon).", "r²SCAN+rVV10 single point with density of states (24 atoms, 24 k-points, 192-point k-mesh for the density of states, spin-polarised): 59 s on 16 vCPUs (AMD EPYC).", "r²SCAN+rVV10+SOC single point with density of states (24 atoms, 24 k-points, 192-point k-mesh for the density of states): 3.4 min on 16 vCPUs (AMD EPYC).", "Together these used 5.3 vCPU-hours."]}}